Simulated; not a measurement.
{"formula": "SnSi2O6", "space_group": "C2/c", "property": "electronic permittivity and Born charges", "method": {"name": "HSE06 perturbation theory, with the ions held, on the structure from r²SCAN", "program": "dft", "known_error": "In our tests of HSE06 on 19 crystals without moments, the electronic permittivity was typically 2% from the measured one, and at worst 35% too low."}, "notes": ["The indices and the reflectance, at normal incidence, hold well below the gap and above the vibrations, and the polarisability is by Clausius and Mossotti's relation. A single permittivity is a mean over directions, and the single index and the reflectance follow from the mean electronic permittivity. The principal indices are listed lowest first, and the birefringence is their spread.", "Tensors have x along a and y in the plane of a and b, and a Born tensor is that of the atom at its site's listed position, with a row for each direction of the field. An element's sites are numbered in the structure's order.", "The structure's stability wasn't tested in HSE06.", "The values leave out spin–orbit coupling.", "The remaining notes are on the crystal's structure and ground state.", "The gap in r²SCAN is typically 20 to 30% too narrow, by our tests."], "structure": {"cell": {"a": 9.703, "b": 8.918, "c": 5.355, "beta": 109.58}, "sites": [["Sn", "4e", 0, 0.1085, 0.25], ["Si", "8f", 0.1982, 0.4163, 0.2387], ["O", "8f", 0.1195, 0.0689, 0.6461], ["O", "8f", 0.143, 0.4934, 0.462], ["O", "8f", 0.1474, 0.2452, 0.1973]], "relaxed_in": "r²SCAN", "starting_structure": "a calculated one from the Materials Project"}, "values": {"electronic_permittivity": 2.83, "refractive_index": 1.68, "principal_refractive_indices": [1.677, 1.683, 1.687], "birefringence": 0.01, "reflectance_below_the_gap": 0.065, "electronic_polarisability_Å3_per_formula_unit": 9.87, "electronic_permittivity_tensor": [[2.85, 0, 0], [0, 2.81, 0], [0, 0, 2.83]], "born_charges_e": [{"site": "Sn", "mean": 4.1, "tensor": [[4.19, 0, -0.02], [0, 4.12, 0], [-0.07, 0, 4.0]]}, {"site": "Si", "mean": 3.47, "tensor": [[3.34, 0.71, 0], [0.25, 3.51, 0.12], [0.02, 0.02, 3.55]]}, {"site": "O1", "mean": -1.92, "tensor": [[-2.27, -0.47, -0.29], [-0.41, -1.47, 0.24], [-0.25, 0.3, -2.01]]}, {"site": "O2", "mean": -1.79, "tensor": [[-1.48, 0.24, 0.32], [0.23, -1.57, -0.73], [0.28, -0.77, -2.32]]}, {"site": "O3", "mean": -1.81, "tensor": [[-1.68, -0.85, -0.01], [-0.67, -2.53, -0.07], [0, -0.12, -1.22]]}]}, "ground_state": {"method": "r²SCAN", "program": "dft", "energy_above_hull_meV_per_atom": 52, "magnetic_order": "none"}, "run_times": {"this_property": ["HSE06 single point (18 atoms, 12 k-points): 10 s on 16 vCPUs (AMD EPYC).", "HSE06 DFPT permittivity and Born charges with their ground state (18 atoms, 12 k-points, further k-points of its own for the field's response): 45 s on 16 vCPUs (AMD EPYC).", "Together these used 15 vCPU-minutes."]}}